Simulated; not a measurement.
{"formula": "Co2Fe3Cr(PO4)6", "space_group": "R3", "property": "Bader charges", "method": {"name": "r²SCAN+U (U = 2.3 eV on Co, 2.5 eV on Fe and 1 eV on Cr), with Bader's analysis of the density", "program": "our DFT code", "known_error": "In our tests on over 100 crystals, our DFT code's and VASP's mean charges of an element differed by 0.01 e in the median, and by about 0.3 e at most, in perchlorates, where our DFT code's match a calculation with all the electrons."}, "notes": ["Sites are numbered by element in the order of the structure's list, and are given only where an element's atoms differ by 0.05 e or more.", "A Bader charge is not an oxidation state: in a salt it's usually smaller, and in an alloy it also counts how the atoms share the space.", "Our own script averages the atoms' charges, and gives any maximum of the density on a bond between two like atoms of a non-metal or metalloid to those atoms.", "The remaining notes are on the crystal's structure and ground state.", "In our tests on oxides, the gap in r²SCAN with a U missed measured ones by 0.5 eV on average, and was about as often too wide as too narrow.", "r²SCAN+U can choose the wrong magnetic order, or give one to a crystal that really has none."], "values": {"mean_charges_e": {"Co": 1.54, "Fe": 2.07, "Cr": 2.22, "P": 3.9, "O": -1.45}, "charges_of_unlike_sites_e": {"O1": -1.49, "O2": -1.32, "O3": -1.4, "O4": -1.48, "O5": -1.48, "O6": -1.5, "O7": -1.49, "O8": -1.49}, "mean_basin_volumes_Å3": {"Co": 10.5, "Fe": 7.4, "Cr": 6.7, "P": 2.8, "O": 14.9}}, "structure": {"cell": {"a": 8.524, "c": 20.438}, "sites": [["Co", "3a", 0, 0, -0.0011], ["Co", "3a", 0, 0, 0.4995], ["Fe", "3a", 0, 0, 0.1422], ["Fe", "3a", 0, 0, 0.3543], ["Fe", "3a", 0, 0, 0.6417], ["Cr", "3a", 0, 0, 0.8551], ["P", "9b", 0.0393, 0.6698, 0.914], ["P", "9b", 0.0411, 0.3726, 0.4147], ["O", "9b", -0.0081, 0.7964, 0.3097], ["O", "9b", 0.0083, 0.1903, 0.81], ["O", "9b", 0.0106, 0.8377, 0.9194], ["O", "9b", 0.0246, 0.1867, 0.4265], ["O", "9b", 0.1444, 0.6827, 0.8529], ["O", "9b", 0.1459, 0.4643, 0.3539], ["O", "9b", 0.1649, 0.6816, 0.2396], ["O", "9b", 0.1662, 0.4811, 0.7405]], "relaxed_in": "r²SCAN+U (U = 2.3 eV on Co, 2.5 eV on Fe and 1 eV on Cr)", "starting_structure": "a calculated one from the Materials Project"}, "ground_state": {"method": "r²SCAN+U", "program": "our DFT code", "energy_above_hull_meV_per_atom": 41, "magnetic_order": "ferrimagnetic"}, "run_times": {"this_property": ["Our DFT code, r²SCAN+U single point with Bader charges (36 atoms, 144 k-points, spin-polarised): 6.7 min on 16 vCPUs (AMD EPYC)."]}}